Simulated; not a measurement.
{"formula": "Na4CdP2", "space_group": "R-3m", "property": "lattice thermal conductivity", "of": {"temperature_K": 600}, "method": {"name": "the phonons' Boltzmann equation with three-phonon, four-phonon and isotope scattering, and wave-like tunnelling between branches, on forces from r²SCAN+rVV10", "program": "The DFT code, phono3py 4.13 and FourPhonon 1.3, with our own scripts for the force constants", "known_error": "In our tests near 300 K, some in PBEsol, crystals that were too anharmonic for this method or had imaginary modes came out at 0.3 to 4 times the measured value."}, "notes": ["The crystal is taken as perfectly ordered, and any mixing of its elements on one kind of site, as in a solid solution, would usually lower the conductivity, and greatly if their masses differ widely.", "An element's sites are numbered in the order in which the structure lists them.", "Wavevectors q are in the reciprocal axes of the conventional cell.", "The remaining notes are on the crystal's structure and ground state.", "The gap in r²SCAN+rVV10 is typically 20 to 30% too narrow, by our tests."], "caution": "Some of these results are doubtful; see the notes after them.", "structure": {"cell": {"a": 4.968, "c": 25.486}, "sites": [["Na", "6c", 0, 0, 0.2065], ["Na", "6c", 0, 0, 0.4057], ["Cd", "3a", 0, 0, 0], ["P", "6c", 0, 0, 0.0938]], "relaxed_in": "r²SCAN+rVV10", "starting_structure": "a calculated one from the Materials Project"}, "values": {"conductivity_W_per_m_K": null}, "ground_state": {"method": "r²SCAN+rVV10", "program": "dft", "energy_above_hull_meV_per_atom": 19, "magnetic_order": "none"}, "notes_on_the_results": {"notes": ["The conductivity isn't settled, since in displacements as large as thermal motion's at 600 K the cubic forces are 34.5% of the harmonic ones, and we trust force constants of the lattice at rest only up to 30%. The fitted force constants give no imaginary phonon.", "Its phonons' widths are on average 8.2% of their frequencies, where we trust this perturbation theory only up to 8%. The solution itself came to 1.26 W/(m K), as a mean over directions. That and the figures below may be far off, and count as no values. In our tests, crystals that were too anharmonic mostly came out at 0.4 to 0.9 times their measured conductivities, but CuI at 4 times. The force constants were fitted to the forces in 114 randomly displaced supercells, with Born charges found by perturbation theory with r²SCAN.", "By direction, the solution came to 1.30 W/(m K) in the plane of a and b, and 1.16 along c.", "The heat capacity is 1.57 MJ/(m³ K). In displacements as large as classical thermal motion's, the cubic forces are 35% of the harmonic ones. The strongest bonds set that figure, which says little of a loosely held atom. Over all the modes, most of which carry little heat, the phonons' widths are on average 8.2% of their frequencies. Four-phonon collisions make 17% of the scattering of those that carry the heat.", "Half of the heat is carried by phonons below 44 cm⁻¹, and nine tenths below 152, in a spectrum that reaches 388 and whose widest gap runs from 256 to 322. Half is carried by free paths of over 8.3 nm, in modes that hold 1.3% of the heat capacity. Half is carried by phonons that are faster than 2.4 km/s, and half by those that live longer than 3.5 ps. These medians follow whichever modes still carry the heat, so more scattering can raise them.", "By frequency, in steps of 20 cm⁻¹ from zero, the shares of the heat are 12, 34, 17, 10, 5, 5, 4, 4, 3 and 3%, with 3% above 200. By branch, counted from the lowest at each wavevector, the first 6 carry 23, 20, 24, 6, 4 and 3%, and the other 15 together 20%.", "These are the 8 modes with the largest shares of the heat on this mesh of 1,521 wavevectors, each with its number of equivalent wavevectors, its frequency, speed and lifetime, and their joint share: branch 3 at q = (1/13, 0, 0), ×6, 26 cm⁻¹, 4.1 km/s, 14 ps, 4.0%; branch 2 at q = (1/13, 0, 0), ×6, 16 cm⁻¹, 2.7 km/s, 27 ps, 3.3%; branch 3 at q = (0, 0, 1/3), ×2, 23 cm⁻¹, 5.2 km/s, 27 ps, 3.0%; branch 3 at q = (0, 1/13, 1/3), ×6, 31 cm⁻¹, 4.1 km/s, 11 ps, 2.5%; branch 1 at q = (1/13, 0, 0), ×6, 11 cm⁻¹, 1.8 km/s, 43 ps, 2.5%; branch 2 at q = (0, 1/13, 1/3), ×6, 21 cm⁻¹, 3.2 km/s, 17 ps, 2.3%; branch 1 at q = (1/13, 0, 1/3), ×6, 20 cm⁻¹, 2.7 km/s, 22 ps, 2.1%; branch 3 at q = (1/13, 0, 1/3), ×6, 29 cm⁻¹, 3.8 km/s, 10.0 ps, 2.0%. The modes nearest Γ also stand for the longer waves that the mesh misses, so their shares, and those of the lowest frequencies, depend on the mesh. The four-phonon rates are sampled at random, so the lifetime and share of a mode that is scattered mostly that way can be far off.", "It would be 19% higher without four-phonon scattering, the same with one isotope of each element, and 1% lower by relaxation times, which treat every collision as resisting the flow. Tunnelling between modes gives 17% of it, or 0.22 W/(m K), which is left out of the shares of the heat above. Our own correction for the longest sound waves, which phono3py's mesh samples poorly, gives 9% of the conductivity. In grains of 100 nm, whose walls scatter every phonon, it is 1.07 W/(m K), or 85% as much. That includes 0.22 W/(m K) of tunnelling, which was calculated again with the walls' scattering added to the modes' widths. Of the heat in those grains, tunnelling aside, half is carried below 52 cm⁻¹ and nine tenths below 160, and the lowest three branches carry 60%. With tunnelling, the conductivity within such a grain is 1.13 W/(m K) along a, 1.13 along b and 0.95 along c. Tunnelling isn't calculated again for the mean values without four-phonon scattering and with one isotope of each element, but is held at 0.22 W/(m K).", "By the fitted force constants, the lowest optical mode at Γ is 59 cm⁻¹, moving the atoms mostly perpendicular to c, with 52% of its kinetic energy on Na (29% on Na2 and 23% on Na1) and 48% on P; and the lowest mode of the waves that double the cell, at q = (0, 0, 3/2), is 31 cm⁻¹, moving the atoms mostly perpendicular to c, with 56% of its kinetic energy on Na (31% on Na1 and 25% on Na2) and 44% on P. Under 40 cm⁻¹ the fit can be off by tens of cm⁻¹, and can hide a weak instability. A mode can be low because its atoms are heavy, so these shares needn't show which atom is held most loosely.", "At 600 K its phonons are strongly damped. Heat then also shifts their frequencies, which is left out, and can change the value by a third or more.", "A separate calculation of its harmonic spectrum, by frozen waves, found no imaginary mode at its own wavevectors."]}, "run_times": {"this_property": ["Drawing of randomly displaced supercells: 1 s on 4 vCPUs (AMD EPYC).", "r²SCAN+rVV10 single point, 62 runs: from 5 s (35 atoms, 2×2×2 k-mesh) to 14 s (35 atoms, 18 k-points) on 16 vCPUs (AMD EPYC), summing to 8.9 min.", "r²SCAN+rVV10 single point, 56 runs: from 10 s (21 atoms, 2×2×2 k-mesh) to 21 s (28 atoms, 2×2×2 k-mesh) on 4 vCPUs (AMD EPYC), summing to 14 min.", "r²SCAN DFPT permittivity and Born charges with their ground state (7 atoms, 196 k-points, further k-points of its own for the field's response): 14 s on 16 vCPUs (AMD EPYC).", "phono3py and FourPhonon, phonon Boltzmann transport with three-phonon scattering and randomly sampled four-phonon processes, after a fit of force constants to given forces (7 atoms, 1,521 three-phonon q-points): 6.7 min on 16 vCPUs (AMD EPYC).", "Together these used 5.2 vCPU-hours."]}}